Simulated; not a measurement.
{"material": "Hf0.5Zr0.5O2 with Y on 6.25% of the cation sites, Ge on 3.12% of the cation sites and compensating vacancies on 1.56% of the O sites, stress-free", "wanted": "its permittivity, stiffness and piezoelectric constants", "series": ["Hf0.5Zr0.5O2 with 2 X on cation sites, 1 Ge on cation sites and 1 anion vacancy, in a cell of 32 formula units, stress-free: the element X changes", "Hf0.5Zr0.5O2 with 2 Y on cation sites, 1 X on cation sites and 1 anion vacancy, in a cell of 32 formula units, stress-free: the element X changes", "Fluorite oxides with 2 Y on cation sites, 1 Ge on cation sites and 1 anion vacancy, in a cell of 32 formula units, stress-free: the host changes", "Hf0.5Zr0.5O2 with 2n Y on cation sites, n Ge on cation sites and n anion vacancies, in a cell of 32 formula units, stress-free: the number n changes"], "method": "Plane-wave PAW DFT in our DFT code, at 0 K, in a neutral periodic cell of 32 formula units, Zr15Hf14Y2GeO63, with a smooth cutoff centred at 570 eV (510 in HSE06). Structures were searched with the learned potential PET-MAD, and relaxed on the forces of r²SCAN+rVV10. The cations are in one fixed quasi-random arrangement. Vacancies and guest anions are on the lowest sites that a search of each stress-free phase found. The search for the tetragonal phase leans against forms in which Hf and Zr lose their eighth bond, so such a form can lie lower. The cell's edges are relaxed and its angles held, but for the monoclinic one. Values in r²SCAN, PBEsol, LDA and HSE06 are each relaxed again in that functional, on its own lattice. Gaps are between the last filled and the first empty level on four k-points that include Γ, after a search for lower electronic states. Optical permittivities and Born charges are by perturbation theory, on k-points that our DFT code refines. The ions' harmonic response, the stiffness and the Berry phases are by finite differences on the k-point (¼, ¼, ¼), and in HSE06 on those four points.", "definitions": "Permittivities are relative and at fixed strain, stiffnesses are at fixed field, and piezoelectric constants are the proper ones. All are those of one domain, with no part from moving walls, hopping defects or a change of phase. Axes 1, 2 and 3 are x, y and z, which lie along or near each cell's a, b and c. In the polar phase a is the long axis, and c points along the polarisation as counted from the fluorite structure. The tetragonal phase has a cell like the fluorite's, and its fourfold axis is that of its largest shift, which is usually a. d33f is along c, with the plane across it clamped. A mean is a third of the trace. The effective polar frequency is that at which one vibration with all the Born charges' strength would give the ions' part of the permittivity. The shifts are means along axis 3, for a field or a strain along it, and linearity is tested only there. Coordinations are Hoppe's effective ones.", "known_errors": ["Mean errors of r²SCAN+rVV10 against measurements at room temperature, with marks that were set beforehand: monoclinic and polar fluorites' static permittivity, 17% on 4 values (mark 25%); bulk yttria-stabilised zirconia's static permittivity, 21% on 4 values (mark 20%) and 44% on 1 change with doping, which misses; doped tetragonal and cubic films' static permittivity, 41% on 6 values (mark 25%), which misses; yttria-stabilised zirconia's optical permittivity, 9% on 1 value (mark 10%).", "For HfO2 and its alloys alone, the sizes were off by these amounts: static permittivity −31 to +145% (8 values).", "For ZrO2 and its alloys alone, the sizes were off by these amounts: static permittivity −11 to +27% (6 values); optical permittivity +9% (1 value).", "Laboratories differ by up to about half on these permittivities. Stiffnesses, piezoelectric constants, strained films and uncompensated vacancies weren't checked against measurements.", "Against denser k-meshes, in one or two doped cells, the semilocal permittivities, stiffnesses and e33 moved by 0.2% at most, and the shears' e by under 2%, but the one k-point splits tetragonal HfO2's two equal principal values by up to 6%.", "In 16 polar cells VASP, along our DFT code's patterns of shifts, differed on average by 2.9% in the ions' part of ε33, 3.7% in e33 and 0.6% in C33.", "In 3 doped hafnias, the standard deviation between two or three quasi-random arrangements was 0 to 2% in the monoclinic phase's mean static permittivity, 1 to 5% in the polar one's, 18 to 39% in the tetragonal one's and 7 to 43% in e33.", "In 5 doped zirconias, the standard deviation between two or three quasi-random arrangements was 0 to 1% in the monoclinic phase's mean static permittivity, 1 to 10% in the polar one's, 2 to 7% in the tetragonal one's and 3 to 32% in e33."], "doubts": ["Some of these results are doubtful; see the notes after them."], "phases": {"polar orthorhombic (Pca2₁)": {"mean_static_permittivity": {"r²SCAN+rVV10": 24.0, "r²SCAN": 24.5, "PBEsol": 25.8, "LDA": 24.5, "HSE06": 23.6}, "static_permittivity_11_22_33": {"r²SCAN+rVV10": [20.3, 25.0, 26.8], "r²SCAN": [20.7, 25.8, 27.1], "PBEsol": [21.8, 27.0, 28.6], "LDA": [20.8, 25.6, 27.0], "HSE06": [20.0, 24.5, 26.2]}, "mean_optical_permittivity": {"r²SCAN+rVV10": 4.8, "r²SCAN": 4.77, "PBEsol": 5.23, "LDA": 5.23, "HSE06": 4.46}, "e33_C_per_m2": {"r²SCAN+rVV10": -1.18, "r²SCAN": -0.91, "PBEsol": -1.25, "LDA": -1.32, "HSE06": -0.81}, "e31_C_per_m2": {"r²SCAN+rVV10": -1.28, "r²SCAN": -1.41, "PBEsol": -1.38, "LDA": -0.86, "HSE06": -1.42}, "e32_C_per_m2": {"r²SCAN+rVV10": -1.4, "r²SCAN": -1.33, "PBEsol": -1.39, "LDA": -1.21, "HSE06": -1.22}, "e15_C_per_m2": {"r²SCAN+rVV10": -0.08, "r²SCAN": -0.11, "PBEsol": -0.16, "LDA": -0.03, "HSE06": -0.13}, "e24_C_per_m2": {"r²SCAN+rVV10": 0.68, "r²SCAN": 0.69, "PBEsol": 0.63, "LDA": 0.69, "HSE06": 0.6}, "d33_pm_per_V": {"r²SCAN+rVV10": -1.6, "r²SCAN": -0.7, "PBEsol": -2.0, "LDA": -2.5, "HSE06": -0.5}, "d31_pm_per_V": {"r²SCAN+rVV10": -2.4, "r²SCAN": -3.2, "PBEsol": -3.4, "LDA": -0.7, "HSE06": -3.4}, "d32_pm_per_V": {"r²SCAN+rVV10": -2.3, "r²SCAN": -2.2, "PBEsol": -2.0, "LDA": -1.9, "HSE06": -1.9}, "d15_pm_per_V": {"r²SCAN+rVV10": -0.7, "r²SCAN": -1.2, "PBEsol": -2.5, "LDA": -0.2, "HSE06": -1.4}, "d24_pm_per_V": {"r²SCAN+rVV10": 10.0, "r²SCAN": 10.1, "PBEsol": 10.4, "LDA": 9.7, "HSE06": 8.4}, "d33f_pm_per_V": {"r²SCAN+rVV10": -3.06, "r²SCAN": -2.3, "PBEsol": -3.59, "LDA": -3.42, "HSE06": -2.0}, "C11_C22_C33_GPa": {"r²SCAN+rVV10": [333, 387, 385], "r²SCAN": [319, 382, 385], "PBEsol": [315, 371, 366], "LDA": [361, 398, 391], "HSE06": [318, 390, 392]}, "C23_C13_C12_GPa": {"r²SCAN+rVV10": [128, 106, 135], "r²SCAN": [127, 103, 128], "PBEsol": [124, 100, 131], "LDA": [138, 124, 155], "HSE06": [127, 100, 126]}, "C44_C55_C66_GPa": {"r²SCAN+rVV10": [74, 70, 111], "r²SCAN": [74, 67, 106], "PBEsol": [67, 63, 106], "LDA": [74, 73, 116], "HSE06": [77, 67, 106]}, "Hill_bulk_and_shear_moduli_GPa": {"r²SCAN+rVV10": [202, 95], "r²SCAN": [198, 94], "PBEsol": [191, 88], "LDA": [218, 97], "HSE06": [198, 96]}, "gap_eV": {"r²SCAN+rVV10": 4.07, "r²SCAN": 4.08, "PBEsol": 3.6, "LDA": 3.64, "HSE06": 5.22}, "lattice_constants_A": {"r²SCAN+rVV10": [5.253, 5.058, 5.088], "r²SCAN": [5.272, 5.069, 5.102], "PBEsol": [5.243, 5.051, 5.08], "LDA": [5.192, 5.014, 5.038], "HSE06": [5.263, 5.063, 5.095]}, "what_explains_them_in_r²SCAN+rVV10": {"volume_per_cation_site_A3": 33.79, "density_g_per_cm3": 7.871, "by_element": {"Y": {"coordination": 6.7, "bond_A": 2.264, "bader_charge_e": 2.25, "mean_born_charge_e": 4.0, "shift_against_O_pm_per_MV_per_cm": 0.98, "shift_against_O_pm_per_percent_of_strain": -1.15}, "Hf": {"coordination": 6.6, "bond_A": 2.128, "bader_charge_e": 2.73, "mean_born_charge_e": 5.22, "shift_against_O_pm_per_MV_per_cm": 0.89, "shift_against_O_pm_per_percent_of_strain": -0.99}, "Zr": {"coordination": 6.6, "bond_A": 2.14, "bader_charge_e": 2.69, "mean_born_charge_e": 5.29, "shift_against_O_pm_per_MV_per_cm": 0.98, "shift_against_O_pm_per_percent_of_strain": -0.7}, "Ge": {"coordination": 4.0, "bond_A": 1.809, "bader_charge_e": 2.48, "mean_born_charge_e": 4.0, "shift_against_O_pm_per_MV_per_cm": 0.71, "shift_against_O_pm_per_percent_of_strain": -2.71}, "O": {"coordination": 3.3, "bond_A": 2.121, "bader_charge_e": -1.36, "mean_born_charge_e": -2.61}}, "largest_shear_stress_that_the_held_shape_leaves_GPa": 0.5, "anions'_mean_polar_shift_A": 0.251, "vacancies'_and_guest_anions'_sites": [{"what": "anion vacancy", "bonded_sites": ["Ge", "Zr", "Zr"], "nearest_dopant_A": 2.1}], "effective_polar_frequency_per_cm": 293, "ions'_part_of_the_permittivity_33": {"linear": 22.0, "between fields of ±1 MV/cm": 22.1}, "with_the_ions_clamped": {"e33_C_per_m2": 0.58, "C33_GPa": 437}, "ions'_part_of_e33_C_per_m2": {"linear": -1.76, "between strains of ±0.5%": -1.76}}}, "tetragonal (P4₂/nmc)": {"mean_static_permittivity": {"r²SCAN+rVV10": 34.7, "r²SCAN": 39.0, "PBEsol": 37.3, "LDA": 33.3, "HSE06": 35.7}, "static_permittivity's_principal_values": {"r²SCAN+rVV10": [20.5, 40.2, 43.5], "r²SCAN": [20.2, 46.3, 50.5], "PBEsol": [22.3, 42.1, 47.3], "LDA": [22.8, 35.8, 41.3], "HSE06": [20.5, 43.1, 43.6]}, "mean_optical_permittivity": {"r²SCAN+rVV10": 4.84, "r²SCAN": 4.81, "PBEsol": 5.28, "LDA": 5.29, "HSE06": 4.51}, "Hill_bulk_and_shear_moduli_GPa": {"r²SCAN+rVV10": [201, 65]}, "gap_eV": {"r²SCAN+rVV10": 4.64, "r²SCAN": 4.66, "PBEsol": 4.11, "LDA": 4.11, "HSE06": 5.82}, "lattice_constants_A": {"r²SCAN+rVV10": [5.083, 5.158, 5.083], "r²SCAN": [5.095, 5.186, 5.094], "PBEsol": [5.077, 5.142, 5.077], "LDA": [5.037, 5.084, 5.038], "HSE06": [5.086, 5.164, 5.086]}, "share_of_Hf_and_Zr_with_eight_bonds_of_those_that_vacancies_allow": {"r²SCAN+rVV10": 0.99, "r²SCAN": 0.83, "PBEsol": 0.99, "LDA": 0.99, "HSE06": 0.95}, "what_explains_them_in_r²SCAN+rVV10": {"volume_per_cation_site_A3": 33.32, "density_g_per_cm3": 7.983, "by_element": {"Y": {"coordination": 7.8, "bond_A": 2.318, "bader_charge_e": 2.27, "mean_born_charge_e": 3.99, "shift_against_O_pm_per_MV_per_cm": 1.17}, "Hf": {"coordination": 6.8, "bond_A": 2.148, "bader_charge_e": 2.74, "mean_born_charge_e": 5.29, "shift_against_O_pm_per_MV_per_cm": 1.52}, "Zr": {"coordination": 6.6, "bond_A": 2.144, "bader_charge_e": 2.69, "mean_born_charge_e": 5.34, "shift_against_O_pm_per_MV_per_cm": 1.5}, "Ge": {"coordination": 4.0, "bond_A": 1.787, "bader_charge_e": 2.5, "mean_born_charge_e": 3.83, "shift_against_O_pm_per_MV_per_cm": 0.49}, "O": {"coordination": 3.3, "bond_A": 2.133, "bader_charge_e": -1.36, "mean_born_charge_e": -2.63}}, "largest_shear_stress_that_the_held_shape_leaves_GPa": 0.9, "anions'_mean_tetragonal_shift_along_a_b_c_A": [0.08, 0.23, 0.08], "vacancies'_and_guest_anions'_sites": [{"what": "anion vacancy", "bonded_sites": ["Hf", "Hf", "Zr", "Zr"], "nearest_dopant_A": 4.0}], "effective_polar_frequency_per_cm": 236, "ions'_part_of_the_permittivity_33": {"linear": 36.5, "between fields of ±1 MV/cm": 36.6}}}, "monoclinic (P2₁/c)": {"mean_static_permittivity": {"r²SCAN+rVV10": 18.2, "r²SCAN": 18.6, "PBEsol": 19.1, "LDA": 18.1, "HSE06": 18.0}, "static_permittivity's_principal_values": {"r²SCAN+rVV10": [15.3, 19.0, 20.4], "r²SCAN": [15.8, 19.3, 20.9], "PBEsol": [16.1, 19.8, 21.4], "LDA": [15.2, 18.8, 20.4], "HSE06": [15.5, 18.5, 20.0]}, "mean_optical_permittivity": {"r²SCAN+rVV10": 4.63, "r²SCAN": 4.59, "PBEsol": 5.02, "LDA": 5.03, "HSE06": 4.29}, "Hill_bulk_and_shear_moduli_GPa": {"r²SCAN+rVV10": [178, 89]}, "gap_eV": {"r²SCAN+rVV10": 4.2, "r²SCAN": 4.21, "PBEsol": 3.55, "LDA": 3.56, "HSE06": 5.39}, "lattice_constants_A": {"r²SCAN+rVV10": [5.298, 5.144, 5.21], "r²SCAN": [5.33, 5.165, 5.209], "PBEsol": [5.3, 5.143, 5.199], "LDA": [5.245, 5.098, 5.165], "HSE06": [5.329, 5.167, 5.194]}, "what_explains_them_in_r²SCAN+rVV10": {"angles_deg": [90.0, 90.0, 99.4], "volume_per_cation_site_A3": 35.02, "density_g_per_cm3": 7.596, "by_element": {"Y": {"coordination": 6.6, "bond_A": 2.256, "bader_charge_e": 2.24, "mean_born_charge_e": 3.93, "shift_against_O_pm_per_MV_per_cm": 0.51}, "Hf": {"coordination": 6.6, "bond_A": 2.122, "bader_charge_e": 2.72, "mean_born_charge_e": 5.13, "shift_against_O_pm_per_MV_per_cm": 0.54}, "Zr": {"coordination": 6.6, "bond_A": 2.138, "bader_charge_e": 2.68, "mean_born_charge_e": 5.23, "shift_against_O_pm_per_MV_per_cm": 0.56}, "Ge": {"coordination": 4.7, "bond_A": 1.857, "bader_charge_e": 2.46, "mean_born_charge_e": 3.99, "shift_against_O_pm_per_MV_per_cm": 0.42}, "O": {"coordination": 3.3, "bond_A": 2.122, "bader_charge_e": -1.35, "mean_born_charge_e": -2.57}}, "largest_shear_stress_that_the_held_shape_leaves_GPa": 1.9, "vacancies'_and_guest_anions'_sites": [{"what": "anion vacancy", "bonded_sites": ["Ge", "Hf", "Zr"], "nearest_dopant_A": 2.1}], "effective_polar_frequency_per_cm": 342, "ions'_part_of_the_permittivity_33": {"linear": 14.2, "between fields of ±1 MV/cm": 14.2}}}}, "changes": {"from": "Hf0.5Zr0.5O2, stress-free", "the polar phase's mean static permittivity": {"r²SCAN+rVV10": 1.1, "r²SCAN": 0.9, "PBEsol": 1.6, "LDA": 1.8, "HSE06": 0.9, "methods_agree_on_the_sign": "yes"}, "the polar phase's e33, in C/m²": {"r²SCAN+rVV10": 0.34, "r²SCAN": 0.46, "PBEsol": 0.19, "LDA": 0.29, "HSE06": 0.54, "methods_agree_on_the_sign": "yes"}, "the polar phase's d33 with its plane clamped, in pm/V": {"r²SCAN+rVV10": 0.82, "r²SCAN": 1.18, "PBEsol": 0.23, "LDA": 0.74, "HSE06": 1.32, "methods_agree_on_the_sign": "yes"}, "the tetragonal phase's mean static permittivity": {"r²SCAN+rVV10": -25.5, "r²SCAN": -38.3, "PBEsol": -26.1, "LDA": -12.9, "HSE06": -27.2, "methods_agree_on_the_sign": "yes"}, "the monoclinic phase's mean static permittivity": {"r²SCAN+rVV10": -0.3, "r²SCAN": -0.2, "PBEsol": -0.3, "LDA": -0.4, "HSE06": -0.1, "methods_agree_on_the_sign": "too close to tell"}}, "r²SCAN+rVV10_structure_of_the_polar_phase": {"cell_A": [[10.507, 0.0, 0.0], [0.0, 10.115, 0.0], [0.0, 0.0, 10.175]], "fractional_positions": {"Y": "0.9876 0.9913 0.9990; 0.4875 0.4947 0.5011", "Hf": "0.9832 0.9945 0.4951; 0.0136 0.7596 0.2550; 0.9853 0.4875 0.5001; 0.0146 0.2571 0.7401; 0.7351 0.7612 0.5045; 0.7377 0.2586 0.4998; 0.5157 0.7562 0.7508; 0.5161 0.7584 0.2516; 0.4814 0.4905 0.0021; 0.5112 0.2575 0.7525; 0.2664 0.9898 0.2509; 0.2311 0.7566 0.0029; 0.2363 0.7575 0.4973; 0.2324 0.2544 0.0014", "Zr": "0.0197 0.7668 0.7367; 0.9935 0.4905 0.0064; 0.0181 0.2566 0.2496; 0.7661 0.9919 0.7503; 0.7647 0.9914 0.2490; 0.7361 0.7554 0.0048; 0.7640 0.4915 0.2490; 0.7301 0.2596 0.9959; 0.4846 0.9886 0.0028; 0.4877 0.9950 0.5010; 0.5167 0.2578 0.2520; 0.2688 0.9900 0.7519; 0.2623 0.4893 0.7529; 0.2665 0.4924 0.2512; 0.2382 0.2578 0.5007", "Ge": "0.7477 0.5001 0.7419", "O": "0.8682 0.8386 0.8653; 0.8846 0.8613 0.6191; 0.8665 0.8567 0.3757; 0.8781 0.8478 0.1288; 0.8334 0.5960 0.6171; 0.9274 0.5955 0.3340; 0.8237 0.5905 0.0710; 0.8557 0.4143 0.8520; 0.8904 0.3439 0.6091; 0.8661 0.3578 0.3680; 0.8869 0.3535 0.1136; 0.9232 0.1028 0.8173; 0.8162 0.0887 0.5668; 0.9336 0.0906 0.3212; 0.8098 0.0943 0.0744; 0.6179 0.8845 0.8754; 0.6361 0.8994 0.6257; 0.6179 0.8877 0.3789; 0.6310 0.8921 0.1269; 0.6825 0.6387 0.8272; 0.5806 0.6660 0.5835; 0.6805 0.6528 0.3339; 0.5706 0.6543 0.0780; 0.6000 0.3838 0.8814; 0.6483 0.3971 0.6405; 0.6230 0.3871 0.3745; 0.6343 0.3931 0.1251; 0.6803 0.1582 0.8204; 0.5665 0.1689 0.5709; 0.6818 0.1536 0.3265; 0.5672 0.1586 0.0713; 0.3655 0.8505 0.8765; 0.3889 0.8561 0.6260; 0.3667 0.8559 0.3756; 0.3841 0.8512 0.1258; 0.4248 0.5945 0.8260; 0.3129 0.6002 0.5860; 0.4275 0.5950 0.3128; 0.3134 0.5885 0.0668; 0.3579 0.3565 0.8765; 0.3781 0.3510 0.6313; 0.3648 0.3525 0.3718; 0.3839 0.3542 0.1238; 0.4340 0.0883 0.8229; 0.3193 0.0879 0.5705; 0.4347 0.0869 0.3188; 0.3173 0.0863 0.0711; 0.1250 0.8823 0.8673; 0.1344 0.8914 0.6227; 0.1159 0.8951 0.3752; 0.1398 0.8851 0.1296; 0.1363 0.6303 0.8378; 0.0678 0.6589 0.5682; 0.1804 0.6583 0.3256; 0.0656 0.6574 0.0825; 0.1049 0.3780 0.8775; 0.1324 0.3954 0.6249; 0.1160 0.3934 0.3766; 0.1349 0.3976 0.1248; 0.1803 0.1521 0.8239; 0.0722 0.1545 0.5728; 0.1844 0.1564 0.3235; 0.0744 0.1643 0.0807"}}, "notes_on_the_results": {"doubts": ["The methods disagree widely on the polar phase's e33, in C/m²: from -1.32 to -0.81."]}, "run_times": ["one phase's search with PET-MAD, and its r²SCAN+rVV10 relaxations in our DFT code, 6 runs (95 atoms): 472 to 1,721 s each on 8 vCPUs (AMD EPYC, Intel Xeon).", "r²SCAN+rVV10 relaxations and responses to fields and strains, for 3 phases, in our DFT code (95 atoms): 3,550 s on 16 vCPUs (AMD EPYC).", "the phases relaxed again in r²SCAN, in our DFT code, with steps from PET-MAD (95 atoms): 190 s on 8 vCPUs (AMD EPYC).", "r²SCAN relaxations and responses to fields and strains, for 3 phases, in our DFT code (95 atoms): 1,776 s on 16 vCPUs (AMD EPYC).", "the phases relaxed again in PBEsol, in our DFT code, with steps from PET-MAD (95 atoms): 213 s on 8 vCPUs (AMD EPYC).", "PBEsol relaxations and responses to fields and strains, for 3 phases, in our DFT code (95 atoms): 993 s on 16 vCPUs (AMD EPYC).", "the phases relaxed again in LDA, in our DFT code, with steps from PET-MAD (95 atoms): 208 s on 8 vCPUs (AMD EPYC).", "LDA relaxations and responses to fields and strains, for 3 phases, in our DFT code (95 atoms): 905 s on 16 vCPUs (AMD EPYC).", "HSE06 relaxations and responses to fields and strains, for 3 phases, in our DFT code (95 atoms): 470 s on one H200."]}